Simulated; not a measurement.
{"formula": "KNO2", "space_group": "Cm", "property": "electric field gradients and quadrupole couplings", "method": {"name": "r²SCAN", "program": "dft", "known_error": "In our tests on 74 crystals, 83 quadrupole couplings of various elements lay typically 10% from the measured ones, and within 25% four times in five, though small ones can be far off."}, "notes": ["The gradients are for atoms at rest. Vzz is the tensor's principal value of largest size. A coupling is the size of eQVzz/h, for the isotope's tabulated quadrupole moment Q (Stone, IAEA, INDC(NDS)-0833, 2021).", "The remaining notes are on the crystal's structure and ground state.", "The gap in r²SCAN is typically 20 to 30% too narrow, by our tests."], "values": {"sites": {"K": {"Vzz_1e21_V_per_m2": -0.78, "asymmetry": 0.47, "isotope": "39K", "quadrupole_coupling_size_MHz": 1.14, "highest_NQR_line_MHz": 0.591}, "N": {"Vzz_1e21_V_per_m2": -12.0, "asymmetry": 0.34, "Vzz_axis": "at 58° to its shortest bond (to O)", "isotope": "14N", "quadrupole_coupling_size_MHz": 5.92, "highest_NQR_line_MHz": 4.94}, "O": {"Vzz_1e21_V_per_m2": -19.8, "asymmetry": 0.53, "isotope": "17O", "quadrupole_coupling_size_MHz": 12.3, "highest_NQR_line_MHz": 3.51}}}, "structure": {"cell": {"a": 6.912, "b": 5.713, "c": 4.098, "beta": 116.6}, "sites": [["K", "2a", 0, 0, 0], ["N", "2a", 0.479, 0, 0.4173], ["O", "4b", 0.0757, 0.3143, 0.566]], "relaxed_in": "r²SCAN", "starting_structure": "a calculated one from the Materials Project"}, "ground_state": {"method": "r²SCAN", "program": "dft", "energy_above_hull_meV_per_atom": 16, "magnetic_order": "none"}, "notes_on_the_results": {"notes": ["By Löwdin's projections, N's p orbital along the axis of Vzz holds 1.39 electrons, and the two across it 0.92 each on average. These counts move charge from anions to cations, so they compare only between sites with like neighbours, and to about 0.03 electron. In our tests such counts followed large changes of a gradient, but not always those of about 10%."]}, "run_times": {"this_property": ["r²SCAN single point with electric field gradients (4 atoms, 540 k-points): 8 s on 4 vCPUs (AMD EPYC).", "r²SCAN single point (4 atoms, 540 k-points): 11 s on 4 vCPUs (AMD EPYC).", "Together these used 76 vCPU-seconds."]}}